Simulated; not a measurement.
{"formula": "Sr2ZnCoO2Se2", "space_group": "P3m1", "property": "effective masses", "method": {"name": "r²SCAN without spin–orbit coupling or phonons, as the bare bands' conductivity masses, averaged over each edge's carriers at 300 K", "program": "The DFT code and BoltzTraP2 26.3.1", "known_error": "We have no test on magnets or on bands as narrow as its electrons' and holes', whose masses depend strongly on the functional, and whose real carriers often hop as small polarons."}, "notes": ["A carrier's mass is the harmonic mean over directions.", "The distance to the next band is the least at one k-point, among the states within 0.1 eV of the edge.", "The masses are averaged over magnetic domains.", "The moments are held in their order, which a real crystal may have lost at 300 K. Another order, even of nearly the same energy, can halve or double a heavy mass.", "Values are capped at 50 mₑ. A heavier mass is only rough, and the interpolation's noise can make it far too light.", "The magnetic cell is 4 times as large as the crystal's primitive cell. That folds the bands, so the next band can be the same one, brought from another wavevector.", "The remaining notes are on the crystal's structure and ground state.", "r²SCAN can choose the wrong magnetic order, or give one to a crystal that really has none.", "r²SCAN puts the magnetic metals Cr, Fe and Co too low in energy beside many of their compounds, so this crystal's energy above the hull may be too high."], "caution": "Some of these results are doubtful; see the notes after them.", "structure": {"cell": {"a": 4.018, "c": 11.644}, "sites": [["Sr", "1a", 0, 0, 0], ["Sr", "1b", "1/3", "2/3", 0.4921], ["Zn", "1c", "2/3", "1/3", 0.7158], ["Co", "1c", "2/3", "1/3", 0.2189], ["O", "1c", "2/3", "1/3", 0.0601], ["O", "1c", "2/3", "1/3", 0.5542], ["Se", "1a", 0, 0, 0.2899], ["Se", "1b", "1/3", "2/3", 0.7971]], "relaxed_in": "r²SCAN", "starting_structure": "a calculated one from the Open Quantum Materials Database"}, "values": {"electron_mass_mₑ": 5.9, "electron_masses_by_direction_mₑ": {"in the ab plane": 3.9, "along c": "over 50"}, "electron_density_of_states_mass_mₑ": 5.7, "effective_density_of_conduction_states_at_300_K_per_cm3": 3.4e+20, "distance_to_the_next_conduction_band_of_its_spin_eV": 0.24, "hole_mass_mₑ": 6.2, "hole_masses_by_direction_mₑ": {"in the ab plane": 4.1, "along c": "over 50"}, "hole_density_of_states_mass_mₑ": 9.1, "effective_density_of_valence_states_at_300_K_per_cm3": 6.9e+20, "distance_to_the_next_valence_band_of_its_spin_eV": 0.0}, "ground_state": {"method": "r²SCAN", "program": "dft", "energy_above_hull_meV_per_atom": 15, "magnetic_order": "antiferromagnetic"}, "notes_on_the_results": {"notes": ["Electrons: 3.92 mₑ in the ab plane and 440 along c, with a harmonic mean of 5.86. Their density-of-states mass, with all bands and valleys, is 5.73 mₑ. At the edge's own wavevector, the next band of its spin lies 0.31 eV higher. Among the states within 0.1 eV of the edge, that vertical distance falls to about 0.24 eV.", "Holes: 4.11 mₑ in the ab plane and 1200 along c, with a harmonic mean of 6.16. Their density-of-states mass, with all bands and valleys, is 9.07 mₑ. At the edge's own wavevector, the next band of its spin lies 0.15 eV lower. Among the states within 0.1 eV of the edge, that vertical distance falls to zero.", "The gap of these bands, 1.39 eV, is well under HSE06's, 3.22, but HSE06 can overstate the gaps of such compounds, so either may be the nearer.", "The remaining notes are on the crystal's structure and ground state.", "A non-collinear magnetic order, of which none was calculated, is likely to be lower.", "In its magnetic order, a distortion shifts atoms by up to 0.01 Å, which is averaged out in the structure that is given.", "Without a U, the gap in r²SCAN of a compound with moments on an open d shell can be several times too narrow."]}, "run_times": {"this_property": ["r²SCAN single point with band energies, 6 runs (32 atoms, 72 k-points, spin-polarised): from 84 s (bands at 1 k-point) to 12 min (bands at 320 k-points) on 16 vCPUs (AMD EPYC), summing to 40 min.", "BoltzTraP2, band interpolation and Boltzmann transport (32 atoms, 16 bands, 428 irreducible k-points): 6 s on 4 vCPUs (AMD EPYC).", "Together these used 11 vCPU-hours."]}}